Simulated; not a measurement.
{"formula": "ZnScInO4", "space_group": "Imma", "property": "relaxed structure and formation energy", "method": {"name": "r²SCAN", "program": "dft", "known_error": "On oxides and halides in our tests, it missed measured formation enthalpies by 0.07 eV per atom and volumes by 1% on average. Its competing phases and elements may have used any of our builds. Put on one zero, their energies agreed within 0.13 meV per atom in nine of ten, but about one magnetic run in fifty ended in another state."}, "notes": ["A learned potential took the relaxation's first steps, and DFT finished it. No distortion of lower symmetry was looked for, except any that an order of spins or orbitals brings, so the crystal may be unstable against one.", "The hull is built from a list of measured and predicted phases of these elements, in the same method. Most of those were relaxed by a learned potential and then loosely by DFT, which in a few left the potential's cell as it was.", "In our tests the cohesive energies of 22 transition metals missed by 0.4 eV per atom on average, and a compound carries its elements' errors in proportion.", "A label such as O1 counts that element's sites, in the structure's order.", "Our list of phases has no other structure of this formula, so none was compared.", "The gap in r²SCAN is typically 20 to 30% too narrow, by our tests."], "values": {"formation_energy_eV_per_atom": -2.449, "energy_above_hull_meV_per_atom": 57, "cohesive_energy_eV_per_atom": 5.2, "band_gap_eV": 3.01, "gap_is_direct": false, "least_direct_gap_eV": 3.12, "density_g_per_cm3": 5.58, "volume_Å3_per_atom": 12.29, "magnetic_order": "none", "dimensions_of_bonding": 3, "is_polar": false, "nearest_neighbours_Å": {"Zn–O": 2.01, "Sc–O": 2.12, "In–O": 2.17}, "neighbours": {"Zn": "4 O (2 at 2.01 and 2 at 2.03 Å) [ZnO₄ tetrahedron, angles 107 to 113°]", "Sc": "6 O at 2.12 Å [ScO₆ octahedron, angles 85 to 95°]", "In": "6 O (4 at 2.17 and 2 at 2.19 Å) [InO₆ octahedron, angles 85 to 95°]", "O1": "1 Zn at 2.03 Å, 2 Sc at 2.12 Å and 1 In at 2.19 Å", "O2": "1 Zn at 2.01 Å, 1 Sc at 2.12 Å and 2 In at 2.17 Å"}, "shortest_distances_of_other_pairs_Å": {"Sc–Sc": 3.11, "Sc–In": 3.12, "In–In": 3.13, "Zn–In": 3.65, "Zn–Sc": 3.66, "Zn–Zn": 3.81}, "lowest_mixture_of_other_formulas": [{"formula": "In2O3", "space_group": "Ia-3", "share_of_atoms": 0.357, "formation_energy_eV_per_atom": -1.851, "structure_is_from": "the Materials Project"}, {"formula": "Sc2O3", "space_group": "Ia-3", "share_of_atoms": 0.357, "formation_energy_eV_per_atom": -3.857, "structure_is_from": "the Materials Project"}, {"formula": "ZnO", "space_group": "P6_3mc", "share_of_atoms": 0.286, "formation_energy_eV_per_atom": -1.636, "structure_is_from": "the Materials Project"}], "energy_above_that_mixture_meV_per_atom": 57}, "structure": {"cell": {"a": 6.23, "b": 6.253, "c": 8.833}, "sites": [["Zn", "4e", 0, 0.25, 0.6262], ["Sc", "4c", 0.25, 0.25, 0.25], ["In", "4a", 0, 0, 0], ["O", "8h", 0, 0.0201, 0.2472], ["O", "8i", 0.2401, 0.25, 0.0095]], "relaxed_in": "r²SCAN", "before_relaxation": {"source": "a calculated one from the Alexandria database", "space_group": "Imma", "cell": {"a": 6.303, "b": 6.326, "c": 8.96}, "sites": [["Zn", "4e", 0, 0.25, 0.6269], ["Sc", "4c", 0.25, 0.25, 0.25], ["In", "4a", 0, 0, 0], ["O", "8h", 0, 0.0214, 0.2473], ["O", "8i", 0.2404, 0.25, 0.0105]]}}, "notes_on_the_results": {"notes": ["Through its 4 O, Zn shares corners with 6 Sc and 6 In. Through its 6 O, Sc shares edges with 2 Sc and 4 In, and corners with 6 Zn. Through its 6 O, In shares edges with 4 Sc and 2 In, and corners with 6 Zn.", "The formation energy is relative to hcp Zn, hcp Sc (ferromagnetic in r²SCAN, unlike the real metal; the moments lower that metal by about 40 meV per Sc atom), tetragonal In and O₂ molecules.", "No moments survive from a start with parallel spins.", "The band gap is indirect, from a point near k = (0.46, 0, 0) to Γ. The least direct gap lies at Γ. Here k is in the reciprocal axes of the conventional cell."]}, "run_times": {"relaxation_and_ground_state": ["The learned potential PET-MAD, first guess at the structure, which DFT may not use (14 atoms): 11 s on 4 vCPUs (Intel Xeon).", "r²SCAN single point, 2 runs (14 atoms): 9 s (4×4×4 k-mesh, spin-polarised) and 14 s (6×6×6 k-mesh) on 4 vCPUs (AMD EPYC).", "r²SCAN relaxation (14 atoms, 4×4×4 k-mesh, 5 steps): 14 s on 4 vCPUs (AMD EPYC).", "r²SCAN single point with band energies, 2 runs (14 atoms, 4×4×4 k-mesh): 8 s (bands at 21 k-points) and 13 s (bands at 77 k-points) on 4 vCPUs (AMD EPYC).", "Together these used 4.6 vCPU-minutes."]}}